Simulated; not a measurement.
{"material": "MgB₂ on ZnO(0001)", "family": "contacts to zinc oxide and gallium oxide", "design": {"semiconductor": "ZnO", "face": "(0001)", "contact": "MgB2"}, "name": "MgB₂ on ZnO(0001)", "semiconductor": "ZnO", "semiconductor_face": "(0001)", "contact": "MgB2", "contact_structure": "relaxed from COD 1000026", "contact_space_group": "P6/mmm", "spin": "none, so any magnetic order is left out", "terminating_element": null, "segregated_element": null, "method": "Periodic cells of alternating semiconductor and contact, each with two interfaces and its own orientation of the contact, which takes the strain. The learned potential PET-MAD chose each cell's endings and arrangement. Our DFT code then relaxed all but the semiconductor's middle in r²SCAN (PAW, 480 eV). A barrier joins r²SCAN's Fermi level to the bulk's HSE06 band edges through the electrostatic potential in that middle, with spin–orbit coupling in the valence edge. It is the named face's, and the interface energy is the mean of that face's and the opposite one's. The interface energy is against the bulk semiconductor and the strained contact, whose strain energy is the learned potential's, at the chemical potentials given, which are in the middle of any range that is left free, and against the pure element for any added atoms. That with no reservoir has each cell at the potentials that favour it least, of those that the two crystals allow. A relaxation has settled once its forces are under 0.12 eV/Å and the next step promises under 0.03 eV, or once they are under 0.35 eV/Å and two steps have gained under 0.03 eV.", "check_against_measurements": {"summary": "This method failed its comparison with measurements on such contacts. Against published electron barriers of 28 contacts on ZnO and β-Ga₂O₃, it was 0.57 eV off (root mean square), and 0.28 eV too low on average. The difference between two contacts was 0.75 eV off, which is worse than the 0.25 eV of predicting none, as it makes barriers vary with the metal far more than measured ones do. Compounds and interface energies are unchecked. That comparison came before the search was made to favour stoichiometric faces, and a rerun of most of its cases was still worse than predicting none. The calculated gaps of ZnO and β-Ga₂O₃ are only 2.50 and 4.19 eV, against a measured 3.35 (as quoted in Allen's thesis, University of Canterbury, 2008) and 4.88 (as quoted by Mock et al., Physical Review B 96, 245205, 2017), so hole barriers are probably too low. So these values are this method's, and aren't known to be a real contact's.", "properties": {}}, "notes": ["on this polar face the barrier is rough, as the potential's slope in the semiconductor's middle is followed in a straight line to the face", "every interface is clean and at 0 K; the search lets the outer 3 to 4 Å of each crystal mix, which for a reactive metal can take up most or all of the contact, as that may be only 11 Å thick", "the search is short and can miss the lowest arrangement, and the barriers have no image lowering or band bending", "the k-mesh is shifted to leave out the zone's centre, so states at a band's very edge aren't sampled; a negative barrier means that the Fermi level lies in the band, and its size is rough", "VASP supplied the band edges' small steps from the k-mesh to the true extrema, and the spin–orbit shift", "in choosing the cells, any more or less O than a stoichiometric face has was priced at whichever end of the semiconductor's range of chemical potentials favours it least", "the search could add or remove outer atoms, so the element that meets the contact needn't be the one that usually ends this face"], "caution": "Some of these results are doubtful; see the notes after them.", "electron_barrier_eV": -0.49, "hole_barrier_eV": 2.99, "hse06_band_gap_eV": 2.5, "interface_energy_J_per_m2": -2.5, "interface_energy_with_no_reservoir_J_per_m2": -0.36, "values_are": "means over the cells", "cells_without_a_result": 0, "barrier_standard_error_eV": 0.19, "barrier_standard_error_is": "from the 0.27 eV by which such a contact's cells usually scatter", "chemical_potentials_against_the_elements_eV": {"Zn": -1.64, "O": -1.64, "Mg": -0.27, "B": -0.14}, "cells": [{"contact_face": "(10-11)", "contact_strains_percent": [-2.7, -3.3], "area_angstrom2": 63.6, "formula": "B63Mg37O64Zn55", "electron_barrier_eV": -0.45, "hole_barrier_eV": 2.95, "interface_energy_J_per_m2": -2.1, "rough_electron_barrier_at_the_opposite_face_eV": -0.26, "depth_of_the_deepest_atom_whose_bonding_differs_from_the_bulks_angstrom": 5.9, "k_mesh": [4, 4, 1], "largest_force_eV_per_angstrom": 0.073, "relaxation_settled": true, "thickest_mixed_layer_angstrom": 3.2, "contact_atoms": 100, "contact_atoms_over_3.6_angstrom_from_the_semiconductors": 56, "structure_from_the_learned_potential": {"lattice_angstrom": [[-1.619, 8.415, 0.0], [-6.478, -5.61, 0.0], [-1.283, -3.038, 37.704]], "species": ["B", "B", "B", "B", "B", "Mg", "Mg", "Mg", "Mg", "Mg", "B", "B", "B", "B", "B", "B", "B", "B", "Mg", "B", "B", "Mg", "Mg", "Mg", "Zn", "B", "B", "B", "O", "O", "O", "O", "O", "O", "O", "Mg", "Zn", "Mg", "Zn", "Zn", "Zn", "Zn", "O", "O", "O", "O", "O", "O", "O", "Zn", "Zn", "Zn", "Zn", "Zn", "Zn", "Zn", "O", "O", "O", "O", "O", "O", "O", "Zn", "Zn", "Zn", "Zn", "Zn", "Zn", "Zn", "O", "O", "O", "O", "O", "O", "O", "Zn", "Zn", "Zn", "Zn", "Zn", "Zn", "Zn", "O", "O", "O", "O", "O", "O", "O", "Zn", "Zn", "Zn", "Zn", "Zn", "Zn", "Zn", "O", "O", "O", "O", "O", "O", "O", "Zn", "Zn", "Zn", "Zn", "Zn", "Zn", "Zn", "O", "O", "O", "O", "O", "O", "O", "Zn", "Zn", "Zn", "Zn", "Zn", "Zn", "Zn", "Zn", "Zn", "Zn", "Zn", "Zn", "O", "O", "Zn", "O", "O", "Zn", "O", "O", "Mg", "O", "Mg", "Mg", "Mg", "O", "O", "O", "O", "Mg", "O", "O", "Mg", "O", "B", "B", "O", "B", "B", "B", "B", "B", "B", "B", "B", "Mg", "Mg", "Mg", "Mg", "Mg", "B", "B", "B", "B", "B", "B", "B", "B", "B", "B", "Mg", "Mg", "Mg", "Mg", "Mg", "B", "B", "B", "B", "B", "B", "B", "B", "B", "B", "Mg", "Mg", "Mg", "Mg", "Mg", "B", "B", "B", "B", "B", "B", "B", "B", "B", "B", "Mg", "Mg", "Mg", "Mg", "Mg", "B", "B", "B", "B", "B"], "cartesian_positions_angstrom": [[-4.202, -2.936, -15.558], [-3.949, 3.208, -15.521], [-2.034, 0.952, -15.44], [-1.693, 7.121, -15.408], [-6.194, -0.77, -15.347], [-6.082, -4.584, -15.309], [-1.51, 3.276, -15.143], [-3.491, 5.628, -15.112], [-5.782, 1.682, -15.045], [-3.827, -0.578, -14.993], [-5.283, 4.046, -14.862], [-3.391, 1.763, -14.738], [-1.445, -0.494, -14.696], [-1.108, 5.642, -14.675], [-5.528, -2.284, -14.663], [-5.868, -3.428, -13.399], [-6.158, 3.679, -13.374], [-1.894, 5.021, -13.285], [-3.628, 3.568, -13.238], [-2.182, -1.074, -13.171], [-4.165, 1.296, -13.169], [-6.143, -0.086, -12.72], [-0.158, -0.016, -12.653], [-3.998, -2.5, -12.586], [-1.063, 3.039, -12.546], [-3.038, 5.958, -12.435], [-5.33, 2.441, -12.419], [-3.246, 0.056, -12.381], [-3.273, 5.64, -10.948], [-4.994, 2.72, -10.94], [-3.258, 0.013, -10.896], [-6.42, -0.024, -10.75], [-4.698, -2.717, -10.713], [-0.029, 0.002, -10.694], [-1.61, 2.806, -10.637], [-1.626, 4.711, -10.22], [-3.257, 1.896, -10.206], [-6.381, -3.704, -10.18], [-1.649, -0.908, -10.112], [-4.863, 4.591, -10.094], [-6.582, 1.802, -10.065], [-4.865, -0.919, -9.999], [-3.252, 1.865, -8.236], [-1.634, 4.708, -8.236], [-6.444, -3.726, -8.196], [-4.822, 4.637, -8.176], [-1.639, -0.938, -8.174], [-6.482, 1.866, -8.133], [-4.843, -0.923, -8.081], [-1.606, 2.822, -7.585], [-0.012, 0.034, -7.512], [-4.84, -2.827, -7.491], [-3.221, 5.607, -7.492], [-4.846, 2.769, -7.484], [-6.512, -0.015, -7.48], [-3.224, 0.033, -7.472], [-4.852, -2.807, -5.54], [-6.484, -0.002, -5.532], [-3.231, 0.01, -5.53], [-4.855, 2.802, -5.54], [-0.004, 0.006, -5.555], [-1.62, 2.809, -5.606], [-3.239, 5.61, -5.546], [-6.489, -3.732, -4.901], [-1.623, 4.659, -4.893], [-4.856, -0.934, -4.895], [-6.485, 1.872, -4.894], [-1.613, -0.936, -4.89], [-3.222, 1.883, -4.891], [-4.857, 4.672, -4.889], [-6.478, -3.74, -2.929], [-1.619, 4.675, -2.929], [-4.858, -0.935, -2.929], [-6.478, 1.87, -2.929], [-1.619, -0.935, -2.929], [-3.239, 1.87, -2.929], [-4.858, 4.675, -2.929], [-4.858, -2.805, -2.296], [-6.478, 0.0, -2.296], [-3.239, 0.0, -2.296], [-4.858, 2.805, -2.296], [0.0, 0.0, -2.296], [-1.619, 2.805, -2.296], [-3.239, 5.61, -2.296], [-4.858, -2.805, -0.316], [-6.478, 0.0, -0.316], [-3.239, 0.0, -0.316], [-4.858, 2.805, -0.316], [0.0, 0.0, -0.316], [-1.619, 2.805, -0.316], [-3.239, 5.61, -0.316], [-6.478, -3.74, 0.316], [-1.619, 4.675, 0.316], [-4.858, -0.935, 0.316], [-6.478, 1.87, 0.316], [-1.619, -0.935, 0.316], [-3.239, 1.87, 0.316], [-4.858, 4.675, 0.316], [-6.478, -3.74, 2.296], [-1.619, 4.675, 2.296], [-4.858, -0.935, 2.296], [-6.478, 1.87, 2.296], [-1.619, -0.935, 2.296], [-3.239, 1.87, 2.296], [-4.858, 4.675, 2.296], [-4.858, -2.805, 2.929], [-6.478, 0.0, 2.929], [-3.239, 0.0, 2.929], [-4.858, 2.805, 2.929], [0.0, 0.0, 2.929], [-1.619, 2.805, 2.929], [-3.239, 5.61, 2.929], [-4.838, -2.831, 4.939], [-6.498, -0.02, 4.851], [-3.161, 0.013, 4.941], [-4.799, 2.811, 4.924], [-0.054, 0.053, 4.919], [-1.632, 2.815, 4.925], [-3.324, 5.59, 4.981], [-6.482, -3.685, 5.665], [-1.677, 4.654, 5.54], [-4.776, -0.964, 5.555], [-6.489, 1.908, 5.36], [-1.578, -0.967, 5.654], [-3.22, 1.878, 5.627], [-4.906, 4.615, 5.727], [-6.427, 2.492, 7.64], [-6.346, 0.025, 7.137], [-3.645, -0.178, 7.688], [-1.072, 1.937, 7.938], [-2.225, 5.381, 7.848], [-5.428, 4.238, 7.788], [-1.783, -1.197, 7.768], [-5.263, -2.646, 7.872], [-3.062, 1.777, 7.765], [-6.756, 1.764, 9.428], [-8.691, 2.126, 9.226], [-6.904, -4.365, 9.659], [-4.51, -1.258, 9.129], [-4.035, 3.154, 8.87], [-3.094, 4.718, 9.417], [-5.319, 0.355, 10.159], [-2.982, -2.338, 9.83], [-1.51, 1.442, 11.208], [-2.91, 6.75, 10.988], [-3.266, 0.308, 11.036], [-4.715, 2.505, 10.776], [-6.769, -0.43, 11.25], [-2.208, 4.855, 11.161], [-4.057, -3.421, 11.164], [-2.645, 2.993, 11.874], [-6.65, 3.276, 10.781], [-6.638, -5.504, 12.067], [-4.05, 2.744, 11.958], [-2.344, 7.249, 12.148], [-4.904, -1.478, 12.15], [-3.163, 0.183, 12.294], [-6.246, -1.035, 12.337], [-4.584, -2.871, 12.273], [-2.508, 6.437, 13.665], [-4.764, 2.528, 13.57], [-6.972, -1.355, 13.812], [-2.79, 0.279, 13.794], [-5.014, -3.579, 13.766], [-2.295, 2.723, 13.976], [-6.793, -5.125, 14.065], [-4.258, 4.935, 14.162], [-6.534, 1.017, 14.12], [-4.553, -1.225, 14.216], [-1.864, 5.042, 14.384], [-6.048, 3.363, 14.346], [-2.147, -1.15, 14.463], [-4.146, 1.152, 14.393], [-6.364, -2.795, 14.467], [-7.164, -3.483, 15.864], [-2.633, 4.369, 15.842], [-4.895, 0.474, 15.868], [-2.925, -1.79, 15.906], [-6.828, 2.695, 15.82], [-4.45, 2.802, 16.191], [-4.774, -3.379, 16.232], [-2.177, 6.718, 16.208], [-6.724, -1.131, 16.239], [-2.5, 0.568, 16.215], [-2.056, 2.903, 16.552], [-3.99, 5.144, 16.578], [-6.268, 1.231, 16.56], [-4.303, -0.996, 16.596], [-6.582, -4.949, 16.555], [-2.841, 2.225, 17.977], [-4.791, 4.464, 17.981], [-7.061, 0.534, 17.979], [-5.112, -1.697, 17.989], [-0.895, -0.024, 17.979], [-6.604, 2.899, 18.332], [-6.932, -3.28, 18.35], [-2.722, -1.594, 18.349], [-2.397, 4.563, 18.342], [-4.661, 0.657, 18.34], [-4.206, 3.002, 18.686], [-4.542, -3.166, 18.698], [-8.432, 1.309, 18.689], [-6.487, -0.936, 18.711], [-2.262, 0.759, 18.693], [-4.989, 2.325, 20.086], [-5.33, -3.839, 20.117], [-2.758, 6.219, 20.085], [-7.279, -1.635, 20.142], [-3.059, 0.071, 20.103], [-7.134, -5.418, 20.458], [-2.601, 2.417, 20.491], [-4.892, -1.504, 20.475], [-4.559, 4.673, 20.479], [-6.811, 0.749, 20.428], [-6.357, 3.119, 20.79], [-6.695, -3.096, 20.894], [-2.524, -1.414, 20.816], [-2.183, 4.736, 20.831], [-4.424, 0.858, 20.798]]}, "structure_relaxed_in_r2scan": {"lattice_angstrom": [[-1.619, 8.415, 0.0], [-6.478, -5.61, 0.0], [-1.291, -3.022, 37.85]], "species": ["B", "B", "B", "B", "B", "Mg", "Mg", "Mg", "Mg", "Mg", "B", "B", "B", "B", "B", "B", "B", "B", "Mg", "B", "B", "Mg", "Mg", "Mg", "Zn", "B", "B", "B", "O", "O", "O", "O", "O", "O", "O", "Mg", "Zn", "Mg", "Zn", "Zn", "Zn", "Zn", "O", "O", "O", "O", "O", "O", "O", "Zn", "Zn", "Zn", "Zn", "Zn", "Zn", "Zn", "O", "O", "O", "O", "O", "O", "O", "Zn", "Zn", "Zn", "Zn", "Zn", "Zn", "Zn", "O", "O", "O", "O", "O", "O", "O", "Zn", "Zn", "Zn", "Zn", "Zn", "Zn", "Zn", "O", "O", "O", "O", "O", "O", "O", "Zn", "Zn", "Zn", "Zn", "Zn", "Zn", "Zn", "O", "O", "O", "O", "O", "O", "O", "Zn", "Zn", "Zn", "Zn", "Zn", "Zn", "Zn", "O", "O", "O", "O", "O", "O", "O", "Zn", "Zn", "Zn", "Zn", "Zn", "Zn", "Zn", "Zn", "Zn", "Zn", "Zn", "Zn", "O", "O", "Zn", "O", "O", "Zn", "O", "O", "Mg", "O", "Mg", "Mg", "Mg", "O", "O", "O", "O", "Mg", "O", "O", "Mg", "O", "B", "B", "O", "B", "B", "B", "B", "B", "B", "B", "B", "Mg", "Mg", "Mg", "Mg", "Mg", "B", "B", "B", "B", "B", "B", "B", "B", "B", "B", "Mg", "Mg", "Mg", "Mg", "Mg", "B", "B", "B", "B", "B", "B", "B", "B", "B", "B", "Mg", "Mg", "Mg", "Mg", "Mg", "B", "B", "B", "B", "B", "B", "B", "B", "B", "B", "Mg", "Mg", "Mg", "Mg", "Mg", "B", "B", "B", "B", "B"], "cartesian_positions_angstrom": [[-4.206, -2.935, -15.585], [-3.921, 3.232, -15.543], [-2.038, 0.95, -15.513], [-1.678, 7.15, -15.463], [-6.187, -0.745, -15.423], [-6.087, -4.567, -15.3], [-1.506, 3.288, -15.154], [-3.494, 5.619, -15.137], [-5.781, 1.68, -15.066], [-3.832, -0.586, -15.008], [-5.285, 4.028, -14.866], [-3.386, 1.751, -14.743], [-1.456, -0.504, -14.7], [-1.113, 5.663, -14.677], [-5.547, -2.262, -14.682], [-5.879, -3.388, -13.386], [-6.139, 3.699, -13.364], [-1.88, 5.033, -13.278], [-3.612, 3.587, -13.238], [-2.17, -1.074, -13.182], [-4.144, 1.326, -13.166], [-6.128, -0.11, -12.717], [-0.132, -0.017, -12.644], [-3.99, -2.506, -12.537], [-1.088, 3.038, -12.516], [-3.019, 5.965, -12.431], [-5.304, 2.475, -12.394], [-3.239, 0.067, -12.38], [-3.294, 5.627, -10.949], [-5.004, 2.716, -10.905], [-3.267, 0.002, -10.893], [-6.418, -0.033, -10.741], [-4.702, -2.726, -10.667], [-0.033, -0.007, -10.679], [-1.624, 2.801, -10.582], [-1.632, 4.712, -10.228], [-3.276, 1.884, -10.201], [-6.388, -3.712, -10.181], [-1.659, -0.918, -10.128], [-4.864, 4.58, -10.081], [-6.584, 1.791, -10.056], [-4.864, -0.916, -9.986], [-3.262, 1.853, -8.224], [-1.636, 4.714, -8.24], [-6.443, -3.729, -8.192], [-4.821, 4.629, -8.157], [-1.646, -0.942, -8.18], [-6.488, 1.863, -8.118], [-4.848, -0.926, -8.062], [-1.614, 2.821, -7.611], [-0.022, 0.03, -7.524], [-4.839, -2.832, -7.497], [-3.221, 5.608, -7.494], [-4.85, 2.762, -7.479], [-6.516, -0.017, -7.481], [-3.224, 0.026, -7.471], [-4.853, -2.81, -5.535], [-6.487, -0.005, -5.524], [-3.231, 0.007, -5.52], [-4.856, 2.797, -5.527], [-0.007, 0.005, -5.555], [-1.622, 2.808, -5.613], [-3.239, 5.608, -5.54], [-6.492, -3.732, -4.91], [-1.625, 4.655, -4.899], [-4.857, -0.936, -4.9], [-6.489, 1.871, -4.899], [-1.612, -0.937, -4.893], [-3.219, 1.882, -4.897], [-4.858, 4.671, -4.893], [-6.478, -3.74, -2.929], [-1.619, 4.675, -2.929], [-4.858, -0.935, -2.929], [-6.478, 1.87, -2.929], [-1.619, -0.935, -2.929], [-3.239, 1.87, -2.929], [-4.858, 4.675, -2.929], [-4.858, -2.805, -2.296], [-6.478, 0.0, -2.296], [-3.239, 0.0, -2.296], [-4.858, 2.805, -2.296], [0.0, 0.0, -2.296], [-1.619, 2.805, -2.296], [-3.239, 5.61, -2.296], [-4.858, -2.805, -0.316], [-6.478, 0.0, -0.316], [-3.239, 0.0, -0.316], [-4.858, 2.805, -0.316], [0.0, 0.0, -0.316], [-1.619, 2.805, -0.316], [-3.239, 5.61, -0.316], [-6.478, -3.74, 0.316], [-1.619, 4.675, 0.316], [-4.858, -0.935, 0.316], [-6.478, 1.87, 0.316], [-1.619, -0.935, 0.316], [-3.239, 1.87, 0.316], [-4.858, 4.675, 0.316], [-6.478, -3.74, 2.296], [-1.619, 4.675, 2.296], [-4.858, -0.935, 2.296], [-6.478, 1.87, 2.296], [-1.619, -0.935, 2.296], [-3.239, 1.87, 2.296], [-4.858, 4.675, 2.296], [-4.858, -2.805, 2.929], [-6.478, 0.0, 2.929], [-3.239, 0.0, 2.929], [-4.858, 2.805, 2.929], [0.0, 0.0, 2.929], [-1.619, 2.805, 2.929], [-3.239, 5.61, 2.929], [-4.842, -2.853, 4.916], [-6.482, -0.049, 4.845], [-3.172, -0.004, 4.953], [-4.793, 2.793, 4.901], [-0.037, 0.034, 4.902], [-1.63, 2.812, 4.912], [-3.318, 5.583, 4.972], [-6.48, -3.708, 5.661], [-1.665, 4.646, 5.548], [-4.792, -0.993, 5.554], [-6.476, 1.882, 5.39], [-1.558, -0.969, 5.651], [-3.218, 1.874, 5.63], [-4.902, 4.599, 5.709], [-6.444, 2.552, 7.643], [-6.376, 0.045, 7.154], [-3.562, -0.185, 7.7], [-1.038, 1.946, 7.905], [-2.296, 5.422, 7.819], [-5.396, 4.262, 7.712], [-1.737, -1.15, 7.737], [-5.202, -2.587, 7.835], [-3.049, 1.775, 7.723], [-6.75, 1.83, 9.422], [-8.678, 2.168, 9.246], [-6.93, -4.309, 9.625], [-4.444, -1.227, 9.122], [-4.024, 3.165, 8.844], [-3.114, 4.749, 9.397], [-5.239, 0.381, 10.199], [-2.965, -2.286, 9.926], [-1.482, 1.482, 11.204], [-2.891, 6.768, 10.965], [-3.215, 0.322, 11.039], [-4.684, 2.474, 10.745], [-6.753, -0.361, 11.234], [-2.181, 4.869, 11.13], [-4.029, -3.436, 11.167], [-2.639, 3.02, 11.836], [-6.602, 3.263, 10.823], [-6.614, -5.493, 12.029], [-4.037, 2.746, 11.945], [-2.315, 7.255, 12.137], [-4.913, -1.482, 12.091], [-3.098, 0.226, 12.309], [-6.251, -1.012, 12.319], [-4.581, -2.869, 12.273], [-2.511, 6.451, 13.65], [-4.771, 2.538, 13.555], [-6.97, -1.333, 13.795], [-2.766, 0.325, 13.817], [-5.002, -3.557, 13.772], [-2.292, 2.734, 13.952], [-6.795, -5.112, 14.033], [-4.273, 4.925, 14.102], [-6.546, 1.007, 14.068], [-4.553, -1.206, 14.163], [-1.89, 5.027, 14.397], [-6.068, 3.342, 14.37], [-2.166, -1.159, 14.454], [-4.158, 1.15, 14.413], [-6.365, -2.791, 14.484], [-7.173, -3.48, 15.848], [-2.652, 4.373, 15.831], [-4.912, 0.486, 15.85], [-2.953, -1.795, 15.866], [-6.847, 2.681, 15.801], [-4.462, 2.798, 16.205], [-4.786, -3.384, 16.228], [-2.192, 6.714, 16.211], [-6.741, -1.131, 16.23], [-2.515, 0.562, 16.213], [-2.082, 2.886, 16.6], [-4.029, 5.122, 16.61], [-6.303, 1.204, 16.609], [-4.338, -1.017, 16.627], [-6.618, -4.976, 16.597], [-2.854, 2.226, 17.997], [-4.806, 4.474, 18.003], [-7.075, 0.55, 18.003], [-5.131, -1.682, 17.998], [-0.909, -0.017, 17.989], [-6.62, 2.895, 18.379], [-6.948, -3.278, 18.391], [-2.736, -1.598, 18.386], [-2.415, 4.565, 18.384], [-4.681, 0.654, 18.385], [-4.228, 2.986, 18.758], [-4.572, -3.172, 18.762], [-8.454, 1.295, 18.769], [-6.512, -0.943, 18.781], [-2.282, 0.744, 18.762], [-4.995, 2.337, 20.155], [-5.338, -3.826, 20.17], [-2.755, 6.249, 20.161], [-7.286, -1.61, 20.197], [-3.062, 0.09, 20.166], [-7.145, -5.414, 20.538], [-2.618, 2.428, 20.566], [-4.913, -1.495, 20.558], [-4.579, 4.673, 20.547], [-6.826, 0.753, 20.524], [-6.378, 3.121, 20.897], [-6.718, -3.075, 20.992], [-2.537, -1.411, 20.932], [-2.194, 4.756, 20.955], [-4.42, 0.859, 20.919]]}}, {"contact_face": "(0001)", "contact_strains_percent": [5.5, 5.5], "area_angstrom2": 27.3, "formula": "B24Mg16O28Zn24", "electron_barrier_eV": -0.53, "hole_barrier_eV": 3.03, "interface_energy_J_per_m2": -2.91, "rough_electron_barrier_at_the_opposite_face_eV": -0.34, "depth_of_the_deepest_atom_whose_bonding_differs_from_the_bulks_angstrom": 5.2, "k_mesh": [6, 6, 1], "largest_force_eV_per_angstrom": 0.102, "relaxation_settled": true, "thickest_mixed_layer_angstrom": 3.1, "contact_atoms": 40, "contact_atoms_over_3.6_angstrom_from_the_semiconductors": 25, "structure_from_the_learned_potential": {"lattice_angstrom": [[0.0, 5.61, 0.0], [-4.858, -2.805, 0.0], [-2.593, -1.747, 39.007]], "species": ["B", "B", "B", "B", "B", "B", "Mg", "Mg", "Mg", "O", "O", "O", "Zn", "Zn", "Zn", "O", "O", "O", "Zn", "Zn", "Zn", "O", "O", "O", "Zn", "Zn", "Zn", "O", "O", "O", "Zn", "Zn", "Zn", "O", "O", "O", "Zn", "Zn", "Zn", "O", "O", "O", "Zn", "Zn", "Zn", "O", "O", "O", "Zn", "Zn", "Zn", "Zn", "O", "O", "Zn", "Zn", "O", "Mg", "O", "Mg", "O", "O", "Mg", "Mg", "O", "B", "B", "B", "B", "B", "B", "Mg", "Mg", "Mg", "B", "B", "B", "B", "B", "B", "Mg", "Mg", "Mg", "B", "B", "B", "B", "B", "B", "Mg", "Mg", "Mg"], "cartesian_positions_angstrom": [[-3.232, 3.736, -14.25], [-4.852, 0.931, -14.249], [-3.234, 1.867, -14.249], [-1.613, 0.931, -14.25], [-4.853, -0.938, -14.249], [-1.615, 4.672, -14.249], [-4.852, 2.799, -12.759], [-3.232, -0.006, -12.759], [-1.613, 2.799, -12.759], [-1.618, 2.806, -10.812], [-4.857, 2.806, -10.812], [-3.238, 0.001, -10.812], [-4.857, -0.936, -10.118], [-3.238, 1.869, -10.118], [-1.619, 4.674, -10.118], [-4.857, -0.934, -8.172], [-3.238, 1.87, -8.172], [-1.618, 4.675, -8.172], [-1.619, 2.805, -7.503], [-3.238, -0.0, -7.503], [-4.858, 2.805, -7.503], [-3.239, 0.002, -5.549], [-0.001, 0.002, -5.549], [-1.62, 2.806, -5.549], [-0.001, 1.87, -4.896], [-1.62, 4.675, -4.896], [-3.24, 1.87, -4.896], [0.0, 1.87, -2.929], [-1.619, 4.675, -2.929], [-3.239, 1.87, -2.929], [-3.239, 0.0, -2.296], [0.0, 0.0, -2.296], [-1.619, 2.805, -2.296], [-3.239, 0.0, -0.316], [0.0, 0.0, -0.316], [-1.619, 2.805, -0.316], [0.0, 1.87, 0.316], [-1.619, 4.675, 0.316], [-3.239, 1.87, 0.316], [0.0, 1.87, 2.296], [-1.619, 4.675, 2.296], [-3.239, 1.87, 2.296], [-3.239, 0.0, 2.929], [0.0, 0.0, 2.929], [-1.619, 2.805, 2.929], [-3.272, -0.031, 4.951], [0.058, 0.02, 4.898], [-1.627, 2.805, 4.965], [-0.034, 1.87, 5.544], [-1.619, 4.692, 5.532], [-3.218, 1.824, 5.555], [-0.436, -0.115, 7.542], [-3.5, 1.839, 7.573], [-5.128, -0.99, 8.056], [-2.019, 2.79, 8.344], [-3.488, 0.108, 8.452], [-1.826, 4.688, 8.621], [-5.214, -1.212, 10.106], [-3.675, -0.098, 10.506], [-1.948, 4.503, 10.642], [-2.036, 2.533, 10.501], [-0.373, -0.03, 11.175], [-3.591, 1.646, 11.402], [-0.714, 0.958, 12.834], [-2.678, 1.096, 13.23], [-2.645, -0.148, 14.116], [-2.629, 2.307, 14.138], [-0.952, 2.977, 14.358], [-0.961, 4.774, 14.401], [-4.262, -0.827, 14.425], [-4.244, 2.974, 14.477], [-4.26, 1.07, 16.122], [-0.93, 1.074, 16.156], [-2.6, 3.881, 16.138], [-4.211, -0.799, 17.854], [-0.97, 4.808, 17.849], [-2.593, 2.005, 17.829], [-2.596, 0.136, 17.83], [-4.213, 2.939, 17.852], [-0.972, 2.942, 17.848], [-4.211, 1.067, 19.58], [-0.975, 1.069, 19.579], [-2.592, 3.872, 19.578], [-4.208, -0.807, 21.309], [-0.969, 4.803, 21.308], [-2.589, 1.999, 21.304], [-2.59, 0.129, 21.304], [-4.21, 2.935, 21.309], [-0.97, 2.934, 21.309], [-4.207, 1.061, 23.0], [-0.972, 1.061, 23.0], [-2.589, 3.866, 23.001]]}, "structure_relaxed_in_r2scan": {"lattice_angstrom": [[0.0, 5.61, 0.0], [-4.858, -2.805, 0.0], [-2.598, -1.735, 39.027]], "species": ["B", "B", "B", "B", "B", "B", "Mg", "Mg", "Mg", "O", "O", "O", "Zn", "Zn", "Zn", "O", "O", "O", "Zn", "Zn", "Zn", "O", "O", "O", "Zn", "Zn", "Zn", "O", "O", "O", "Zn", "Zn", "Zn", "O", "O", "O", "Zn", "Zn", "Zn", "O", "O", "O", "Zn", "Zn", "Zn", "O", "O", "O", "Zn", "Zn", "Zn", "Zn", "O", "O", "Zn", "Zn", "O", "Mg", "O", "Mg", "O", "O", "Mg", "Mg", "O", "B", "B", "B", "B", "B", "B", "Mg", "Mg", "Mg", "B", "B", "B", "B", "B", "B", "Mg", "Mg", "Mg", "B", "B", "B", "B", "B", "B", "Mg", "Mg", "Mg"], "cartesian_positions_angstrom": [[-3.234, 3.737, -14.248], [-4.857, 0.928, -14.252], [-3.23, 1.869, -14.248], [-1.62, 0.932, -14.249], [-4.852, -0.933, -14.249], [-1.616, 4.673, -14.246], [-4.854, 2.803, -12.764], [-3.236, -0.003, -12.76], [-1.615, 2.803, -12.76], [-1.617, 2.804, -10.811], [-4.856, 2.804, -10.814], [-3.238, -0.0, -10.811], [-4.856, -0.936, -10.118], [-3.237, 1.87, -10.119], [-1.618, 4.675, -10.12], [-4.857, -0.936, -8.168], [-3.237, 1.869, -8.168], [-1.618, 4.674, -8.168], [-1.618, 2.804, -7.508], [-3.237, -0.001, -7.508], [-4.857, 2.804, -7.508], [-3.239, 0.001, -5.545], [-0.001, 0.001, -5.545], [-1.62, 2.806, -5.545], [-0.001, 1.871, -4.9], [-1.62, 4.675, -4.9], [-3.239, 1.87, -4.9], [0.0, 1.87, -2.929], [-1.619, 4.675, -2.929], [-3.239, 1.87, -2.929], [-3.239, 0.0, -2.296], [0.0, 0.0, -2.296], [-1.619, 2.805, -2.296], [-3.239, 0.0, -0.316], [0.0, 0.0, -0.316], [-1.619, 2.805, -0.316], [0.0, 1.87, 0.316], [-1.619, 4.675, 0.316], [-3.239, 1.87, 0.316], [0.0, 1.87, 2.296], [-1.619, 4.675, 2.296], [-3.239, 1.87, 2.296], [-3.239, 0.0, 2.929], [0.0, 0.0, 2.929], [-1.619, 2.805, 2.929], [-3.286, -0.036, 4.939], [0.046, 0.003, 4.888], [-1.64, 2.794, 4.949], [-0.043, 1.855, 5.533], [-1.63, 4.68, 5.524], [-3.234, 1.821, 5.58], [-0.424, -0.084, 7.56], [-3.486, 1.85, 7.585], [-5.118, -0.981, 8.115], [-2.016, 2.803, 8.38], [-3.464, 0.115, 8.465], [-1.798, 4.699, 8.642], [-5.199, -1.178, 10.142], [-3.656, -0.074, 10.526], [-1.935, 4.529, 10.647], [-2.03, 2.558, 10.531], [-0.36, -0.008, 11.205], [-3.582, 1.664, 11.412], [-0.732, 0.966, 12.858], [-2.679, 1.091, 13.23], [-2.635, -0.16, 14.129], [-2.611, 2.308, 14.162], [-0.963, 2.967, 14.399], [-0.968, 4.767, 14.417], [-4.233, -0.83, 14.45], [-4.22, 2.969, 14.486], [-4.266, 1.067, 16.124], [-0.934, 1.072, 16.168], [-2.598, 3.876, 16.149], [-4.205, -0.797, 17.856], [-0.965, 4.806, 17.853], [-2.592, 2.001, 17.838], [-2.604, 0.138, 17.835], [-4.217, 2.936, 17.855], [-0.977, 2.944, 17.855], [-4.218, 1.071, 19.588], [-0.967, 1.063, 19.587], [-2.594, 3.876, 19.588], [-4.186, -0.823, 21.304], [-0.942, 4.788, 21.304], [-2.564, 1.982, 21.298], [-2.622, 0.15, 21.298], [-4.245, 2.955, 21.306], [-1.0, 2.954, 21.302], [-4.214, 1.069, 22.985], [-0.97, 1.062, 22.985], [-2.594, 3.872, 22.983]]}}], "notes_on_the_results": {"notes": ["in cells 1 and 2 one or more of the contact's atoms have at least four O neighbours, as in their oxide, which the mixed layer's thickness can miss; the barrier is that of this reacted interface", "in cells 1 and 2 the two interfaces together hold much more O than the semiconductor's formula gives, as the search could add and remove atoms; a real contact with less O to draw on could have another barrier", "at electron barriers under 0.37 eV the Fermi level is inside r²SCAN's own conduction band, whose electrons may hold the barrier up", "in all of its cells the two crystals have mixed, so the interface isn't abrupt: the barrier there is that of the mixed layer found, and not of the contact's own crystal and face, and the interface energy includes the heat of that reaction, as far as this thin cell and short search let it go", "the search could add or remove atoms at the chemical potentials given, as if from a reservoir, and the interface energy includes what that gained; had the two crystals been their only source, with pure elements left over, the same cells would give −0.36 J/m², or less if those elements reacted in turn"]}, "run_times": ["structure search with the learned potential PET-MAD, 5 runs (92 to 237 atoms): 653 to 1,669 s each on 16 vCPUs (AMD EPYC).", "r²SCAN relaxation in our DFT code, 2 runs (92 to 219 atoms): 147 to 641 s each on 16 vCPUs (Intel Xeon).", "r²SCAN single point in our DFT code (219 atoms): 1,799 s on 16 vCPUs (Intel Xeon).", "r²SCAN single point in our DFT code (92 atoms): 181 s on 16 vCPUs (Intel Xeon)."]}